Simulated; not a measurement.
{"formula": "Ta6WRu5", "space_group": "Immm", "property": "Bader charges", "method": {"name": "r²SCAN, with Bader's analysis of the density", "program": "our DFT code", "known_error": "In our tests on over 100 crystals, our DFT code's and VASP's mean charges of an element differed by 0.01 e in the median, and by about 0.3 e at most, in perchlorates, where our DFT code's match a calculation with all the electrons."}, "notes": ["Sites are numbered by element in the order of the structure's list, and are given only where an element's atoms differ by 0.05 e or more.", "A Bader charge is not an oxidation state: in a salt it's usually smaller, and in an alloy it also counts how the atoms share the space.", "Our own script averages the atoms' charges, and gives any maximum of the density on a bond between two like atoms of a non-metal or metalloid to those atoms.", "Electrons between the atoms, as in an electride, count as an atom's unless the density has a maximum there.", "The values leave out spin–orbit coupling."], "values": {"mean_charges_e": {"Ta": 1.13, "W": -0.83, "Ru": -1.19}, "charges_of_unlike_sites_e": {"Ta1": 1.08, "Ta2": 1.16}, "mean_basin_volumes_Å3": {"Ta": 13.6, "W": 18.3, "Ru": 18.1}}, "structure": {"cell": {"a": 4.416, "b": 6.49, "c": 13.293}, "sites": [["Ta", "4g", 0, 0.2458, 0], ["Ta", "8l", 0, 0.2529, 0.3341], ["W", "2b", 0, 0.5, 0.5], ["Ru", "2c", 0.5, 0.5, 0], ["Ru", "4i", 0, 0, 0.1744], ["Ru", "4j", 0.5, 0, 0.3373]], "relaxed_in": "r²SCAN", "starting_structure": "a calculated one from the Alexandria database"}, "ground_state": {"method": "r²SCAN", "program": "our DFT code", "energy_above_hull_meV_per_atom": 48, "magnetic_order": "none"}, "run_times": {"this_property": ["Our DFT code, r²SCAN single point with Bader charges (12 atoms, 480 k-points): 19 s on 16 vCPUs (AMD EPYC)."]}}